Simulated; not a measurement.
{"material": "amorphous Mg₀.₇Al₀.₃O₁.₁₅ on 4H-SiC", "family": "amorphous insulators on GaN and silicon carbide", "design": {"channel": "4H-SiC", "host": "Mg", "guest": "Al", "share": 0.3, "nitrogen": 0}, "what": "one periodic stack of amorphous Mg₀.₇Al₀.₃O₁.₁₅ and 4H-SiC(0001), with two interfaces", "formula": "Al16Mg38C120H24O74Si120", "method": "Quenched from the melt with the learned potential PET-MAD, and partly relaxed in r²SCAN with the channel's inner planes held. The barriers use this stack's line-up, HSE06 edges for the channel, and dielectric-dependent PBE0 edges for the vibrating glass. The channel is two mirrored halves, whose backs are capped with hydrogen and face each other across a gap.", "check_against_measurements": {"summary": "Barriers for holes were compared with 18 photoemission values from three groups, mostly of simple oxides on GaN. A change of insulator within one group's values was 0.63 eV off, against 1.03 eV for predicting no change, but among the metal oxides alone it was hardly better than predicting no change. Barriers for electrons failed the same check (1.6 eV off, no better than no change), and oxynitrides, the interface's own dipole and the other properties are unchecked.", "properties": {"barrier for holes": {"bar": "missed, with an error in a change of 0.63 eV, where 0.5 was allowed and predicting no change gives 1.03", "least_change_taken_as_resolved": "0.65 eV"}}, "failed": {"barrier for electrons": "an error in a change of 1.63 eV, against a bar of 0.50 and 1.60 for predicting no change"}}, "known_limit": "Against 12 measured cases on GaN and SiC, ten of this method's conduction edges were within about 0.8 eV, as often high as low. MgO's was about 3 eV too low, and that of an oxide of Al and Ti 1.5 eV too high. So a change in the barrier for electrons between insulators was no better than predicting none.", "caveats": ["By our own rule, a cell is partly crystallised if its cations' strongest Bragg peak is over half a perfect crystal's. Glassy ones have 0.15 to 0.4 of it, and some lie between.", "The hybrid's gaps of these glasses can miss those of real films by about 2 eV either way. Silica's is 9.9 eV against a measured 8.9 (Afanas'ev and Stesmans, 2000), and MgO's barriers on GaN are 2.3 eV for holes and 0.1 for electrons, against a measured 1.2 and 2.8 (Supardan and colleagues, 2019)."], "why_null": "On GaN, this method put the conduction edge about 3 eV too low for MgO, and 1.5 eV too high for an oxide of Al and Ti, so it gives no barrier for electrons for insulators like those.", "quench_ps": 13.8, "partly_crystallised": false, "strongest_bragg_peak_of_the_cations": 0.315, "barriers_ev": {"electrons": null, "holes": 2.791}, "r2scan_gap_at_one_k_point_ev": 2.623, "largest_force_left_ev_angstrom": 0.071, "structure_from_learned_potential": {"lattice_angstrom": [[9.228, 5.328, 0.0], [-9.228, 5.328, 0.0], [0.0, 0.0, 45.01]], "sites_fractional": [["Si", 0.001, 0.5013, 0.6085], ["Si", 0.1667, 0.8338, 0.611], ["Si", 0.0027, 0.9989, 0.6096], ["Si", 0.1706, 0.3365, 0.6083], ["Si", 0.336, 0.6658, 0.6093], ["Si", 0.3382, 0.1706, 0.6114], ["Si", 0.5026, 0.502, 0.6074], ["Si", 0.6729, 0.8329, 0.6093], ["Si", 0.5044, 0.0011, 0.6095], ["Si", 0.6664, 0.337, 0.609], ["Si", 0.8369, 0.6658, 0.6069], ["Si", 0.8378, 0.1704, 0.6083], ["C", 0.1691, 0.6683, 0.596], ["C", 0.3357, 0.0013, 0.5969], ["C", 0.1694, 0.1675, 0.5965], ["C", 0.3349, 0.5009, 0.5942], ["C", 0.5044, 0.8335, 0.5959], ["C", 0.5005, 0.3338, 0.5946], ["C", 0.6702, 0.6682, 0.5942], ["C", 0.8364, 0.0018, 0.5957], ["C", 0.6695, 0.1694, 0.5954], ["C", 0.8349, 0.499, 0.5944], ["C", 0.0033, 0.8347, 0.5943], ["C", 0.0033, 0.3354, 0.5945], ["Si", 0.167, 0.6673, 0.5534], ["Si", 0.3334, 0.0003, 0.5539], ["Si", 0.1673, 0.1665, 0.5535], ["Si", 0.3332, 0.5001, 0.5526], ["Si", 0.5008, 0.8333, 0.5533], ["Si", 0.4996, 0.3327, 0.5529], ["Si", 0.6672, 0.6673, 0.5525], ["Si", 0.8337, 0.0, 0.5531], ["Si", 0.6669, 0.1671, 0.5531], ["Si", 0.8335, 0.4996, 0.5526], ["Si", 0.001, 0.8339, 0.5528], ["Si", 0.0006, 0.3338, 0.5526], ["C", 0.1667, 0.5, 0.539], ["C", 0.3333, 0.8333, 0.539], ["C", 0.1667, 1.0, 0.539], ["C", 0.3333, 0.3333, 0.539], ["C", 0.5, 0.6667, 0.539], ["C", 0.5, 0.1667, 0.539], ["C", 0.6667, 0.5, 0.539], ["C", 0.8333, 0.8333, 0.539], ["C", 0.6667, 1.0, 0.539], ["C", 0.8333, 0.3333, 0.539], ["C", 0.0, 0.6667, 0.539], ["C", 0.0, 0.1667, 0.539], ["Si", 0.1667, 0.5, 0.497], ["Si", 0.3333, 0.8333, 0.497], ["Si", 0.1667, 1.0, 0.497], ["Si", 0.3333, 0.3333, 0.497], ["Si", 0.5, 0.6667, 0.497], ["Si", 0.5, 0.1667, 0.497], ["Si", 0.6667, 0.5, 0.497], ["Si", 0.8333, 0.8333, 0.497], ["Si", 0.6667, 1.0, 0.497], ["Si", 0.8333, 0.3333, 0.497], ["Si", 0.0, 0.6667, 0.497], ["Si", 0.0, 0.1667, 0.497], ["C", 0.1667, 0.6667, 0.483], ["C", 0.3333, 0.0, 0.483], ["C", 0.1667, 0.1667, 0.483], ["C", 0.3333, 0.5, 0.483], ["C", 0.5, 0.8333, 0.483], ["C", 0.5, 0.3333, 0.483], ["C", 0.6667, 0.6667, 0.483], ["C", 0.8333, 0.0, 0.483], ["C", 0.6667, 0.1667, 0.483], ["C", 0.8333, 0.5, 0.483], ["C", 0.0, 0.8333, 0.483], ["C", 0.0, 0.3333, 0.483], ["Si", 0.1667, 0.6667, 0.441], ["Si", 0.3333, 0.0, 0.441], ["Si", 0.1667, 0.1667, 0.441], ["Si", 0.3333, 0.5, 0.441], ["Si", 0.5, 0.8333, 0.441], ["Si", 0.5, 0.3333, 0.441], ["Si", 0.6667, 0.6667, 0.441], ["Si", 0.8333, 0.0, 0.441], ["Si", 0.6667, 0.1667, 0.441], ["Si", 0.8333, 0.5, 0.441], ["Si", 0.0, 0.8333, 0.441], ["Si", 0.0, 0.3333, 0.441], ["C", 1.0, 0.5, 0.4272], ["C", 0.1667, 0.8333, 0.4272], ["C", 0.0, 0.0, 0.4272], ["C", 0.1667, 0.3333, 0.4272], ["C", 0.3333, 0.6667, 0.4272], ["C", 0.3333, 0.1667, 0.4272], ["C", 0.5, 0.5, 0.4272], ["C", 0.6667, 0.8333, 0.4272], ["C", 0.5, 1.0, 0.4272], ["C", 0.6667, 0.3333, 0.4272], ["C", 0.8333, 0.6667, 0.4272], ["C", 0.8333, 0.1667, 0.4272], ["Si", 1.0, 0.5, 0.3851], ["Si", 0.1667, 0.8333, 0.3851], ["Si", 0.0, 0.0, 0.3851], ["Si", 0.1667, 0.3333, 0.3851], ["Si", 0.3333, 0.6667, 0.3851], ["Si", 0.3333, 0.1667, 0.3851], ["Si", 0.5, 0.5, 0.3851], ["Si", 0.6667, 0.8333, 0.3851], ["Si", 0.5, 1.0, 0.3851], ["Si", 0.6667, 0.3333, 0.3851], ["Si", 0.8333, 0.6667, 0.3851], ["Si", 0.8333, 0.1667, 0.3851], ["C", 0.1667, 0.6667, 0.3711], ["C", 0.3333, 0.0, 0.3711], ["C", 0.1667, 0.1667, 0.3711], ["C", 0.3333, 0.5, 0.3711], ["C", 0.5, 0.8333, 0.3711], ["C", 0.5, 0.3333, 0.3711], ["C", 0.6667, 0.6667, 0.3711], ["C", 0.8333, 0.0, 0.3711], ["C", 0.6667, 0.1667, 0.3711], ["C", 0.8333, 0.5, 0.3711], ["C", 0.0, 0.8333, 0.3711], ["C", 0.0, 0.3333, 0.3711], ["H", 0.1667, 0.6667, 0.3473], ["H", 0.3333, 0.0, 0.3473], ["H", 0.1667, 0.1667, 0.3473], ["H", 0.3333, 0.5, 0.3473], ["H", 0.5, 0.8333, 0.3473], ["H", 0.5, 0.3333, 0.3473], ["H", 0.6667, 0.6667, 0.3473], ["H", 0.8333, 0.0, 0.3473], ["H", 0.6667, 0.1667, 0.3473], ["H", 0.8333, 0.5, 0.3473], ["H", 0.0, 0.8333, 0.3473], ["H", 0.0, 0.3333, 0.3473], ["Si", 0.0013, 0.5044, 0.001], ["Si", 0.1676, 0.8366, 0.0008], ["Si", 0.0018, 0.0043, 0.9992], ["Si", 0.168, 0.3405, 0.001], ["Si", 0.3331, 0.6702, 0.0006], ["Si", 0.3324, 0.1696, 0.9989], ["Si", 0.4983, 0.5057, 0.0003], ["Si", 0.6644, 0.8375, 0.9998], ["Si", 0.501, 0.0046, 0.9998], ["Si", 0.6636, 0.3365, 0.9992], ["Si", 0.8322, 0.6715, 0.0004], ["Si", 0.8365, 0.1748, 0.0009], ["C", 0.1671, 0.6701, 0.0144], ["C", 0.3342, 0.0046, 0.0137], ["C", 0.167, 0.1708, 0.0133], ["C", 0.3337, 0.5049, 0.0148], ["C", 0.499, 0.8373, 0.0139], ["C", 0.4981, 0.3368, 0.0131], ["C", 0.6659, 0.671, 0.014], ["C", 0.8341, 0.0041, 0.0131], ["C", 0.6671, 0.1712, 0.0137], ["C", 0.8322, 0.5028, 0.0133], ["C", 0.0004, 0.8374, 0.0137], ["C", 0.0014, 0.3385, 0.0148], ["Si", 0.1668, 0.6672, 0.0563], ["Si", 0.3336, 0.001, 0.0559], ["Si", 0.1668, 0.1671, 0.0557], ["Si", 0.3335, 0.5009, 0.0564], ["Si", 0.4998, 0.834, 0.056], ["Si", 0.4995, 0.3337, 0.0556], ["Si", 0.6664, 0.6674, 0.056], ["Si", 0.8335, 0.0005, 0.0557], ["Si", 0.6666, 0.1674, 0.0559], ["Si", 0.8329, 0.5002, 0.0558], ["Si", 0.0, 0.8342, 0.0559], ["Si", 0.0002, 0.3341, 0.0565], ["C", 0.1667, 0.5, 0.0698], ["C", 0.3333, 0.8333, 0.0698], ["C", 0.1667, 1.0, 0.0698], ["C", 0.3333, 0.3333, 0.0698], ["C", 0.5, 0.6667, 0.0698], ["C", 0.5, 0.1667, 0.0698], ["C", 0.6667, 0.5, 0.0698], ["C", 0.8333, 0.8333, 0.0698], ["C", 0.6667, 1.0, 0.0698], ["C", 0.8333, 0.3333, 0.0698], ["C", 0.0, 0.6667, 0.0698], ["C", 0.0, 0.1667, 0.0698], ["Si", 0.1667, 0.5, 0.1119], ["Si", 0.3333, 0.8333, 0.1119], ["Si", 0.1667, 1.0, 0.1119], ["Si", 0.3333, 0.3333, 0.1119], ["Si", 0.5, 0.6667, 0.1119], ["Si", 0.5, 0.1667, 0.1119], ["Si", 0.6667, 0.5, 0.1119], ["Si", 0.8333, 0.8333, 0.1119], ["Si", 0.6667, 1.0, 0.1119], ["Si", 0.8333, 0.3333, 0.1119], ["Si", 0.0, 0.6667, 0.1119], ["Si", 0.0, 0.1667, 0.1119], ["C", 0.1667, 0.6667, 0.1259], ["C", 0.3333, 0.0, 0.1259], ["C", 0.1667, 0.1667, 0.1259], ["C", 0.3333, 0.5, 0.1259], ["C", 0.5, 0.8333, 0.1259], ["C", 0.5, 0.3333, 0.1259], ["C", 0.6667, 0.6667, 0.1259], ["C", 0.8333, 0.0, 0.1259], ["C", 0.6667, 0.1667, 0.1259], ["C", 0.8333, 0.5, 0.1259], ["C", 0.0, 0.8333, 0.1259], ["C", 0.0, 0.3333, 0.1259], ["Si", 0.1667, 0.6667, 0.1678], ["Si", 0.3333, 0.0, 0.1678], ["Si", 0.1667, 0.1667, 0.1678], ["Si", 0.3333, 0.5, 0.1678], ["Si", 0.5, 0.8333, 0.1678], ["Si", 0.5, 0.3333, 0.1678], ["Si", 0.6667, 0.6667, 0.1678], ["Si", 0.8333, 0.0, 0.1678], ["Si", 0.6667, 0.1667, 0.1678], ["Si", 0.8333, 0.5, 0.1678], ["Si", 0.0, 0.8333, 0.1678], ["Si", 0.0, 0.3333, 0.1678], ["C", 1.0, 0.5, 0.1817], ["C", 0.1667, 0.8333, 0.1817], ["C", 0.0, 0.0, 0.1817], ["C", 0.1667, 0.3333, 0.1817], ["C", 0.3333, 0.6667, 0.1817], ["C", 0.3333, 0.1667, 0.1817], ["C", 0.5, 0.5, 0.1817], ["C", 0.6667, 0.8333, 0.1817], ["C", 0.5, 1.0, 0.1817], ["C", 0.6667, 0.3333, 0.1817], ["C", 0.8333, 0.6667, 0.1817], ["C", 0.8333, 0.1667, 0.1817], ["Si", 1.0, 0.5, 0.2238], ["Si", 0.1667, 0.8333, 0.2238], ["Si", 0.0, 0.0, 0.2238], ["Si", 0.1667, 0.3333, 0.2238], ["Si", 0.3333, 0.6667, 0.2238], ["Si", 0.3333, 0.1667, 0.2238], ["Si", 0.5, 0.5, 0.2238], ["Si", 0.6667, 0.8333, 0.2238], ["Si", 0.5, 1.0, 0.2238], ["Si", 0.6667, 0.3333, 0.2238], ["Si", 0.8333, 0.6667, 0.2238], ["Si", 0.8333, 0.1667, 0.2238], ["C", 0.1667, 0.6667, 0.2378], ["C", 0.3333, 0.0, 0.2378], ["C", 0.1667, 0.1667, 0.2378], ["C", 0.3333, 0.5, 0.2378], ["C", 0.5, 0.8333, 0.2378], ["C", 0.5, 0.3333, 0.2378], ["C", 0.6667, 0.6667, 0.2378], ["C", 0.8333, 0.0, 0.2378], ["C", 0.6667, 0.1667, 0.2378], ["C", 0.8333, 0.5, 0.2378], ["C", 0.0, 0.8333, 0.2378], ["C", 0.0, 0.3333, 0.2378], ["H", 0.1667, 0.6667, 0.2615], ["H", 0.3333, 0.0, 0.2615], ["H", 0.1667, 0.1667, 0.2615], ["H", 0.3333, 0.5, 0.2615], ["H", 0.5, 0.8333, 0.2615], ["H", 0.5, 0.3333, 0.2615], ["H", 0.6667, 0.6667, 0.2615], ["H", 0.8333, 0.0, 0.2615], ["H", 0.6667, 0.1667, 0.2615], ["H", 0.8333, 0.5, 0.2615], ["H", 0.0, 0.8333, 0.2615], ["H", 0.0, 0.3333, 0.2615], ["Mg", 0.3469, 0.4995, 0.6667], ["O", 0.3503, 0.2302, 0.8447], ["Mg", 0.5686, 0.3151, 0.8339], ["Mg", 0.0918, 0.3178, 0.7827], ["Mg", 0.5094, 0.3626, 0.6681], ["O", 0.2797, 0.4443, 0.8086], ["O", 0.6795, 0.7659, 0.8539], ["O", 0.843, 0.3584, 0.9173], ["O", 0.4901, 0.5151, 0.9637], ["O", 0.6697, 0.511, 0.9133], ["Mg", 0.8325, 0.5164, 0.9393], ["O", 0.9934, 0.9801, 0.6461], ["Al", 0.9321, 0.0204, 0.8256], ["O", 0.3303, 0.3634, 0.9183], ["O", 0.6591, 0.2756, 0.7947], ["Mg", 0.8323, 0.014, 0.9405], ["Mg", 0.5818, 0.5789, 0.8819], ["Al", 0.4063, 0.5728, 0.7851], ["O", 0.3159, 0.9586, 0.7014], ["Mg", 0.3396, 0.9976, 0.9397], ["O", 0.153, 0.8302, 0.6471], ["O", 0.8914, 0.7742, 0.6951], ["O", 0.0842, 0.1737, 0.8121], ["O", 0.9449, 0.404, 0.818], ["Mg", 0.171, 0.1908, 0.9384], ["Al", 0.8471, 0.403, 0.7846], ["O", 0.2192, 0.6528, 0.8555], ["Al", 0.6184, 0.8496, 0.8286], ["O", 0.8479, 0.1907, 0.9642], ["Mg", 0.663, 0.6763, 0.9389], ["O", 0.3375, 0.6259, 0.7547], ["O", 0.6572, 0.5037, 0.8509], ["Mg", 0.7747, 0.4434, 0.8808], ["Al", 0.0089, 0.345, 0.6609], ["O", 0.1721, 0.8321, 0.9644], ["O", 0.5603, 0.9392, 0.8529], ["Mg", 0.8035, 0.204, 0.8384], ["O", 0.2156, 0.7949, 0.7484], ["O", 0.7686, 0.9884, 0.8075], ["O", 0.7, 0.7784, 0.745], ["Mg", 0.1396, 0.7541, 0.8837], ["O", 0.4996, 0.5024, 0.6432], ["O", 0.1721, 0.3434, 0.8651], ["O", 0.3424, 0.1798, 0.6481], ["Al", 0.0514, 0.7304, 0.7698], ["O", 0.6802, 0.2065, 0.704], ["O", 0.9508, 0.6147, 0.8592], ["Mg", 0.139, 0.4848, 0.7304], ["O", 0.8269, 0.6741, 0.9639], ["O", 0.8965, 0.091, 0.8602], ["O", 0.851, 0.1923, 0.6453], ["Mg", 0.0742, 0.1943, 0.7183], ["O", 0.1728, 0.3551, 0.9645], ["Al", 0.845, 0.8165, 0.6614], ["O", 0.9717, 0.8844, 0.8294], ["O", 0.6573, 0.0148, 0.9137], ["Mg", 0.2648, 0.5395, 0.8833], ["O", 0.6572, 0.3353, 0.9625], ["Mg", 0.3764, 0.8163, 0.7735], ["Mg", 0.5586, 0.073, 0.8831], ["Al", 0.2979, 0.1074, 0.8768], ["O", 0.328, 0.6651, 0.9635], ["O", 0.5054, 0.0102, 0.9631], ["Mg", 0.5026, 0.6578, 0.7258], ["O", 0.4434, 0.7842, 0.7041], ["Mg", 0.4917, 0.8345, 0.9342], ["Mg", 0.5034, 0.0707, 0.7204], ["Mg", 0.9151, 0.9028, 0.7286], ["O", 0.165, 0.5129, 0.9214], ["O", 0.4687, 0.647, 0.9112], ["O", 0.6585, 0.8399, 0.9634], ["O", 0.0065, 0.0073, 0.9622], ["Al", 0.3325, 0.5057, 0.9397], ["O", 0.3746, 0.9845, 0.8027], ["Al", 0.2374, 0.3022, 0.8328], ["Mg", 0.4923, 0.3392, 0.933], ["Mg", 0.3866, 0.3444, 0.7412], ["O", 0.3282, 0.1639, 0.9619], ["O", 0.4335, 0.1408, 0.9048], ["O", 0.5143, 0.5069, 0.7693], ["Mg", 0.6751, 0.1825, 0.6627], ["O", 0.3487, 0.6629, 0.6455], ["Mg", 0.0002, 0.6602, 0.6715], ["Al", 0.1644, 0.677, 0.9398], ["O", 0.1659, 0.3513, 0.6454], ["Al", 0.275, 0.7808, 0.7103], ["O", 0.0179, 0.6863, 0.9198], ["O", 0.9963, 0.2028, 0.9193], ["Al", 0.053, 0.1835, 0.8843], ["O", 0.2544, 0.939, 0.8596], ["O", 0.6564, 0.337, 0.6454], ["O", 0.1215, 0.7212, 0.8056], ["Mg", 0.7177, 0.957, 0.7624], ["O", 0.814, 0.8499, 0.915], ["O", 0.5242, 0.0024, 0.6457], ["Mg", 0.7192, 0.6237, 0.7619], ["O", 0.688, 0.829, 0.6471], ["O", 0.6751, 0.249, 0.8599], ["Al", 0.057, 0.5832, 0.8336], ["Al", 0.5047, 0.1192, 0.7788], ["O", 0.3063, 0.8192, 0.9168], ["O", 0.8407, 0.6666, 0.6431], ["Mg", 0.168, 0.931, 0.818], ["Mg", 0.9698, 0.8312, 0.9357], ["O", 0.5566, 0.0061, 0.7588], ["Mg", 0.3592, 0.8513, 0.8377], ["O", 0.0318, 0.88, 0.7631], ["O", 0.8824, 0.0765, 0.7372], ["O", 0.9948, 0.4919, 0.6455], ["Mg", 0.6851, 0.1827, 0.9403], ["O", 0.1986, 0.3348, 0.7468], ["O", 0.4153, 0.1649, 0.7506], ["O", 0.8694, 0.5735, 0.7726], ["O", 0.4758, 0.748, 0.8041], ["O", 0.1202, 0.6213, 0.7012], ["Mg", 0.8459, 0.2325, 0.7249], ["Mg", 0.5099, 0.8316, 0.6638], ["Mg", 0.1939, 0.0079, 0.6722], ["Mg", 0.7288, 0.9196, 0.8847], ["O", 0.9514, 0.3677, 0.759], ["O", 0.1234, 0.0549, 0.709], ["O", 0.0093, 0.5089, 0.964], ["Mg", 0.8283, 0.698, 0.8453], ["Al", 0.994, 0.3572, 0.9358], ["O", 0.1415, 0.0855, 0.8951], ["Mg", 0.2162, 0.9926, 0.7375], ["O", 0.4402, 0.4588, 0.7021], ["O", 0.0212, 0.326, 0.6986]]}, "structure_after_r2scan": {"lattice_angstrom": [[9.228, 5.328, 0.0], [-9.228, 5.328, 0.0], [0.0, 0.0, 45.01]], "sites_fractional": [["Si", 0.998, 0.4978, 0.6083], ["Si", 0.1629, 0.8287, 0.6104], ["Si", 0.9993, 0.9955, 0.6097], ["Si", 0.1686, 0.335, 0.6088], ["Si", 0.3328, 0.6634, 0.6086], ["Si", 0.334, 0.1651, 0.6111], ["Si", 0.4989, 0.4996, 0.6079], ["Si", 0.6699, 0.8302, 0.6093], ["Si", 0.5012, 0.9968, 0.6094], ["Si", 0.6632, 0.334, 0.6093], ["Si", 0.8336, 0.6626, 0.6066], ["Si", 0.8357, 0.168, 0.6083], ["C", 0.1657, 0.6647, 0.5955], ["C", 0.3328, 0.9973, 0.5967], ["C", 0.1665, 0.1652, 0.5968], ["C", 0.3325, 0.4984, 0.594], ["C", 0.5021, 0.8311, 0.5954], ["C", 0.4975, 0.3313, 0.595], ["C", 0.667, 0.6653, 0.5943], ["C", 0.8339, 0.9995, 0.5958], ["C", 0.6669, 0.1667, 0.5956], ["C", 0.8319, 0.496, 0.5943], ["C", 0.0005, 0.8321, 0.5942], ["C", 0.0014, 0.3329, 0.5945], ["Si", 0.1663, 0.6665, 0.5533], ["Si", 0.333, 0.9995, 0.5539], ["Si", 0.1668, 0.1663, 0.5537], ["Si", 0.3328, 0.4994, 0.5527], ["Si", 0.5007, 0.8329, 0.5532], ["Si", 0.4992, 0.3324, 0.5532], ["Si", 0.6665, 0.6667, 0.5527], ["Si", 0.8333, 0.9997, 0.5533], ["Si", 0.6665, 0.1668, 0.5533], ["Si", 0.8329, 0.4989, 0.5527], ["Si", 0.0006, 0.8335, 0.5529], ["Si", 0.0005, 0.3334, 0.5527], ["C", 0.1667, 0.5, 0.539], ["C", 0.3333, 0.8333, 0.539], ["C", 0.1667, 1.0, 0.539], ["C", 0.3333, 0.3333, 0.539], ["C", 0.5, 0.6667, 0.539], ["C", 0.5, 0.1667, 0.539], ["C", 0.6667, 0.5, 0.539], ["C", 0.8333, 0.8333, 0.539], ["C", 0.6667, 1.0, 0.539], ["C", 0.8333, 0.3333, 0.539], ["C", 0.0, 0.6667, 0.539], ["C", 0.0, 0.1667, 0.539], ["Si", 0.1667, 0.5, 0.497], ["Si", 0.3333, 0.8333, 0.497], ["Si", 0.1667, 1.0, 0.497], ["Si", 0.3333, 0.3333, 0.497], ["Si", 0.5, 0.6667, 0.497], ["Si", 0.5, 0.1667, 0.497], ["Si", 0.6667, 0.5, 0.497], ["Si", 0.8333, 0.8333, 0.497], ["Si", 0.6667, 1.0, 0.497], ["Si", 0.8333, 0.3333, 0.497], ["Si", 0.0, 0.6667, 0.497], ["Si", 0.0, 0.1667, 0.497], ["C", 0.1667, 0.6667, 0.483], ["C", 0.3333, 0.0, 0.483], ["C", 0.1667, 0.1667, 0.483], ["C", 0.3333, 0.5, 0.483], ["C", 0.5, 0.8333, 0.483], ["C", 0.5, 0.3333, 0.483], ["C", 0.6667, 0.6667, 0.483], ["C", 0.8333, 0.0, 0.483], ["C", 0.6667, 0.1667, 0.483], ["C", 0.8333, 0.5, 0.483], ["C", 0.0, 0.8333, 0.483], ["C", 0.0, 0.3333, 0.483], ["Si", 0.1667, 0.6667, 0.441], ["Si", 0.3333, 0.0, 0.441], ["Si", 0.1667, 0.1667, 0.441], ["Si", 0.3333, 0.5, 0.441], ["Si", 0.5, 0.8333, 0.441], ["Si", 0.5, 0.3333, 0.441], ["Si", 0.6667, 0.6667, 0.441], ["Si", 0.8333, 0.0, 0.441], ["Si", 0.6667, 0.1667, 0.441], ["Si", 0.8333, 0.5, 0.441], ["Si", 0.0, 0.8333, 0.441], ["Si", 0.0, 0.3333, 0.441], ["C", 1.0, 0.5, 0.4272], ["C", 0.1667, 0.8333, 0.4272], ["C", 0.0, 0.0, 0.4272], ["C", 0.1667, 0.3333, 0.4272], ["C", 0.3333, 0.6667, 0.4272], ["C", 0.3333, 0.1667, 0.4272], ["C", 0.5, 0.5, 0.4272], ["C", 0.6667, 0.8333, 0.4272], ["C", 0.5, 1.0, 0.4272], ["C", 0.6667, 0.3333, 0.4272], ["C", 0.8333, 0.6667, 0.4272], ["C", 0.8333, 0.1667, 0.4272], ["Si", 1.0, 0.5, 0.3851], ["Si", 0.1667, 0.8333, 0.3851], ["Si", 0.0, 0.0, 0.3851], ["Si", 0.1667, 0.3333, 0.3851], ["Si", 0.3333, 0.6667, 0.3851], ["Si", 0.3333, 0.1667, 0.3851], ["Si", 0.5, 0.5, 0.3851], ["Si", 0.6667, 0.8333, 0.3851], ["Si", 0.5, 1.0, 0.3851], ["Si", 0.6667, 0.3333, 0.3851], ["Si", 0.8333, 0.6667, 0.3851], ["Si", 0.8333, 0.1667, 0.3851], ["C", 0.1667, 0.6667, 0.3711], ["C", 0.3333, 0.0, 0.3711], ["C", 0.1667, 0.1667, 0.3711], ["C", 0.3333, 0.5, 0.3711], ["C", 0.5, 0.8333, 0.3711], ["C", 0.5, 0.3333, 0.3711], ["C", 0.6667, 0.6667, 0.3711], ["C", 0.8333, 0.0, 0.3711], ["C", 0.6667, 0.1667, 0.3711], ["C", 0.8333, 0.5, 0.3711], ["C", 0.0, 0.8333, 0.3711], ["C", 0.0, 0.3333, 0.3711], ["H", 0.1667, 0.6667, 0.3473], ["H", 0.3333, 0.0, 0.3473], ["H", 0.1667, 0.1667, 0.3473], ["H", 0.3333, 0.5, 0.3473], ["H", 0.5, 0.8333, 0.3473], ["H", 0.5, 0.3333, 0.3473], ["H", 0.6667, 0.6667, 0.3473], ["H", 0.8333, 0.0, 0.3473], ["H", 0.6667, 0.1667, 0.3473], ["H", 0.8333, 0.5, 0.3473], ["H", 0.0, 0.8333, 0.3473], ["H", 0.0, 0.3333, 0.3473], ["Si", 0.0011, 0.501, 0.0008], ["Si", 0.1669, 0.8336, 0.0008], ["Si", 0.0013, 0.0012, 0.999], ["Si", 0.1677, 0.337, 0.0004], ["Si", 0.3324, 0.6665, 0.0007], ["Si", 0.3323, 0.1672, 0.9987], ["Si", 0.4977, 0.5017, 0.0001], ["Si", 0.6646, 0.8344, 0.9998], ["Si", 0.5008, 0.0018, 0.9998], ["Si", 0.6639, 0.3331, 0.9991], ["Si", 0.832, 0.6685, 0.9999], ["Si", 0.8361, 0.1712, 0.0005], ["C", 0.1667, 0.6672, 0.0145], ["C", 0.3338, 0.0022, 0.0136], ["C", 0.1668, 0.1684, 0.0131], ["C", 0.3332, 0.5015, 0.0146], ["C", 0.4986, 0.8343, 0.0138], ["C", 0.4984, 0.3342, 0.0131], ["C", 0.6655, 0.6677, 0.0138], ["C", 0.8339, 0.0016, 0.0131], ["C", 0.6672, 0.1684, 0.0136], ["C", 0.8324, 0.5004, 0.0131], ["C", 0.9999, 0.8346, 0.0136], ["C", 0.0013, 0.3354, 0.0145], ["Si", 0.1667, 0.6666, 0.0562], ["Si", 0.3335, 0.0007, 0.0557], ["Si", 0.1667, 0.1668, 0.0555], ["Si", 0.3333, 0.5002, 0.0562], ["Si", 0.4996, 0.8334, 0.0558], ["Si", 0.4995, 0.3332, 0.0555], ["Si", 0.6663, 0.6667, 0.0558], ["Si", 0.8335, 0.0001, 0.0555], ["Si", 0.6666, 0.1669, 0.0557], ["Si", 0.8329, 0.4998, 0.0556], ["Si", 0.9998, 0.8337, 0.0557], ["Si", 0.0002, 0.3336, 0.0562], ["C", 0.1667, 0.5, 0.0698], ["C", 0.3333, 0.8333, 0.0698], ["C", 0.1667, 1.0, 0.0698], ["C", 0.3333, 0.3333, 0.0698], ["C", 0.5, 0.6667, 0.0698], ["C", 0.5, 0.1667, 0.0698], ["C", 0.6667, 0.5, 0.0698], ["C", 0.8333, 0.8333, 0.0698], ["C", 0.6667, 1.0, 0.0698], ["C", 0.8333, 0.3333, 0.0698], ["C", 0.0, 0.6667, 0.0698], ["C", 0.0, 0.1667, 0.0698], ["Si", 0.1667, 0.5, 0.1119], ["Si", 0.3333, 0.8333, 0.1119], ["Si", 0.1667, 1.0, 0.1119], ["Si", 0.3333, 0.3333, 0.1119], ["Si", 0.5, 0.6667, 0.1119], ["Si", 0.5, 0.1667, 0.1119], ["Si", 0.6667, 0.5, 0.1119], ["Si", 0.8333, 0.8333, 0.1119], ["Si", 0.6667, 1.0, 0.1119], ["Si", 0.8333, 0.3333, 0.1119], ["Si", 0.0, 0.6667, 0.1119], ["Si", 0.0, 0.1667, 0.1119], ["C", 0.1667, 0.6667, 0.1259], ["C", 0.3333, 0.0, 0.1259], ["C", 0.1667, 0.1667, 0.1259], ["C", 0.3333, 0.5, 0.1259], ["C", 0.5, 0.8333, 0.1259], ["C", 0.5, 0.3333, 0.1259], ["C", 0.6667, 0.6667, 0.1259], ["C", 0.8333, 0.0, 0.1259], ["C", 0.6667, 0.1667, 0.1259], ["C", 0.8333, 0.5, 0.1259], ["C", 0.0, 0.8333, 0.1259], ["C", 0.0, 0.3333, 0.1259], ["Si", 0.1667, 0.6667, 0.1678], ["Si", 0.3333, 0.0, 0.1678], ["Si", 0.1667, 0.1667, 0.1678], ["Si", 0.3333, 0.5, 0.1678], ["Si", 0.5, 0.8333, 0.1678], ["Si", 0.5, 0.3333, 0.1678], ["Si", 0.6667, 0.6667, 0.1678], ["Si", 0.8333, 0.0, 0.1678], ["Si", 0.6667, 0.1667, 0.1678], ["Si", 0.8333, 0.5, 0.1678], ["Si", 0.0, 0.8333, 0.1678], ["Si", 0.0, 0.3333, 0.1678], ["C", 1.0, 0.5, 0.1817], ["C", 0.1667, 0.8333, 0.1817], ["C", 0.0, 0.0, 0.1817], ["C", 0.1667, 0.3333, 0.1817], ["C", 0.3333, 0.6667, 0.1817], ["C", 0.3333, 0.1667, 0.1817], ["C", 0.5, 0.5, 0.1817], ["C", 0.6667, 0.8333, 0.1817], ["C", 0.5, 1.0, 0.1817], ["C", 0.6667, 0.3333, 0.1817], ["C", 0.8333, 0.6667, 0.1817], ["C", 0.8333, 0.1667, 0.1817], ["Si", 1.0, 0.5, 0.2238], ["Si", 0.1667, 0.8333, 0.2238], ["Si", 0.0, 0.0, 0.2238], ["Si", 0.1667, 0.3333, 0.2238], ["Si", 0.3333, 0.6667, 0.2238], ["Si", 0.3333, 0.1667, 0.2238], ["Si", 0.5, 0.5, 0.2238], ["Si", 0.6667, 0.8333, 0.2238], ["Si", 0.5, 1.0, 0.2238], ["Si", 0.6667, 0.3333, 0.2238], ["Si", 0.8333, 0.6667, 0.2238], ["Si", 0.8333, 0.1667, 0.2238], ["C", 0.1667, 0.6667, 0.2378], ["C", 0.3333, 0.0, 0.2378], ["C", 0.1667, 0.1667, 0.2378], ["C", 0.3333, 0.5, 0.2378], ["C", 0.5, 0.8333, 0.2378], ["C", 0.5, 0.3333, 0.2378], ["C", 0.6667, 0.6667, 0.2378], ["C", 0.8333, 0.0, 0.2378], ["C", 0.6667, 0.1667, 0.2378], ["C", 0.8333, 0.5, 0.2378], ["C", 0.0, 0.8333, 0.2378], ["C", 0.0, 0.3333, 0.2378], ["H", 0.1667, 0.6667, 0.2615], ["H", 0.3333, 0.0, 0.2615], ["H", 0.1667, 0.1667, 0.2615], ["H", 0.3333, 0.5, 0.2615], ["H", 0.5, 0.8333, 0.2615], ["H", 0.5, 0.3333, 0.2615], ["H", 0.6667, 0.6667, 0.2615], ["H", 0.8333, 0.0, 0.2615], ["H", 0.6667, 0.1667, 0.2615], ["H", 0.8333, 0.5, 0.2615], ["H", 0.0, 0.8333, 0.2615], ["H", 0.0, 0.3333, 0.2615], ["Mg", 0.3469, 0.5082, 0.6687], ["O", 0.3248, 0.1822, 0.8443], ["Mg", 0.5553, 0.2812, 0.8348], ["Mg", 0.0202, 0.2021, 0.7724], ["Mg", 0.4947, 0.3506, 0.6671], ["O", 0.3109, 0.4231, 0.8149], ["O", 0.6638, 0.7294, 0.8544], ["O", 0.8435, 0.3483, 0.917], ["O", 0.4869, 0.5045, 0.9634], ["O", 0.6662, 0.4972, 0.9135], ["Mg", 0.8332, 0.5096, 0.939], ["O", 0.9875, 0.9734, 0.6462], ["Al", 0.916, 0.9833, 0.826], ["O", 0.3326, 0.3657, 0.9151], ["O", 0.6411, 0.2477, 0.7945], ["Mg", 0.8283, 0.0046, 0.94], ["Mg", 0.5595, 0.5424, 0.8824], ["Al", 0.3914, 0.5398, 0.7864], ["O", 0.3108, 0.9226, 0.7016], ["Mg", 0.3368, 0.9891, 0.9401], ["O", 0.1469, 0.8191, 0.6466], ["O", 0.8856, 0.7616, 0.6943], ["O", 0.0634, 0.1382, 0.81], ["O", 0.9251, 0.3802, 0.82], ["Mg", 0.1719, 0.1865, 0.9381], ["Al", 0.8306, 0.3711, 0.786], ["O", 0.2028, 0.615, 0.856], ["Al", 0.605, 0.8146, 0.829], ["O", 0.8473, 0.1853, 0.9638], ["Mg", 0.6639, 0.6704, 0.9383], ["O", 0.3176, 0.5912, 0.7565], ["O", 0.6435, 0.4694, 0.8521], ["Mg", 0.7606, 0.4167, 0.8814], ["Al", 0.0056, 0.3422, 0.6614], ["O", 0.172, 0.8272, 0.9645], ["O", 0.5454, 0.8992, 0.8545], ["Mg", 0.8201, 0.1988, 0.8448], ["O", 0.2016, 0.7616, 0.7488], ["O", 0.7547, 0.9404, 0.8064], ["O", 0.6934, 0.7536, 0.7442], ["Mg", 0.1338, 0.7252, 0.8846], ["O", 0.4912, 0.4983, 0.6437], ["O", 0.1378, 0.2892, 0.8636], ["O", 0.3358, 0.1668, 0.6479], ["Al", 0.0393, 0.7013, 0.771], ["O", 0.6691, 0.175, 0.7037], ["O", 0.9403, 0.5898, 0.8608], ["Mg", 0.1245, 0.4531, 0.7336], ["O", 0.8272, 0.6693, 0.9635], ["O", 0.8769, 0.0501, 0.8604], ["O", 0.8489, 0.1896, 0.6452], ["Mg", 0.0755, 0.1742, 0.713], ["O", 0.1729, 0.3489, 0.9637], ["Al", 0.8397, 0.809, 0.6611], ["O", 0.9654, 0.8548, 0.8312], ["O", 0.6529, 0.0013, 0.9139], ["Mg", 0.2314, 0.4813, 0.8815], ["O", 0.6579, 0.3294, 0.9625], ["Mg", 0.3608, 0.7851, 0.7747], ["Mg", 0.5414, 0.0396, 0.883], ["Al", 0.2866, 0.075, 0.8779], ["O", 0.3253, 0.6581, 0.9636], ["O", 0.5047, 0.0057, 0.9632], ["Mg", 0.4888, 0.6162, 0.7281], ["O", 0.4182, 0.7225, 0.7021], ["Mg", 0.4904, 0.8272, 0.9359], ["Mg", 0.4919, 0.0511, 0.7213], ["Mg", 0.9086, 0.8779, 0.7294], ["O", 0.1645, 0.5038, 0.9207], ["O", 0.4847, 0.6499, 0.9136], ["O", 0.6593, 0.8349, 0.9636], ["O", 0.0058, 0.0032, 0.9622], ["Al", 0.337, 0.5065, 0.9387], ["O", 0.364, 0.9516, 0.8032], ["Al", 0.2178, 0.2611, 0.8318], ["Mg", 0.4911, 0.3339, 0.9344], ["Mg", 0.3721, 0.3111, 0.7412], ["O", 0.329, 0.1631, 0.9616], ["O", 0.4286, 0.1247, 0.9048], ["O", 0.5023, 0.487, 0.766], ["Mg", 0.6702, 0.1748, 0.6622], ["O", 0.3435, 0.6617, 0.6445], ["Mg", 0.992, 0.649, 0.6712], ["Al", 0.1644, 0.6699, 0.9405], ["O", 0.164, 0.3519, 0.6459], ["Al", 0.2626, 0.7425, 0.7109], ["O", 0.0174, 0.6769, 0.9205], ["O", 0.9945, 0.1904, 0.9188], ["Al", 0.0299, 0.1348, 0.8852], ["O", 0.2506, 0.9081, 0.8611], ["O", 0.6506, 0.3305, 0.6457], ["O", 0.1114, 0.695, 0.8066], ["Mg", 0.7022, 0.9233, 0.7626], ["O", 0.8161, 0.8439, 0.9145], ["O", 0.5199, 0.9947, 0.6456], ["Mg", 0.7111, 0.6001, 0.763], ["O", 0.6835, 0.8248, 0.6472], ["O", 0.6653, 0.2183, 0.861], ["Al", 0.0417, 0.5571, 0.8345], ["Al", 0.492, 0.0873, 0.7795], ["O", 0.3068, 0.8108, 0.9175], ["O", 0.8357, 0.6608, 0.6426], ["Mg", 0.1646, 0.9067, 0.8207], ["Mg", 0.974, 0.8292, 0.9346], ["O", 0.5439, 0.9754, 0.7583], ["Mg", 0.3474, 0.8118, 0.8382], ["O", 0.0182, 0.8486, 0.7625], ["O", 0.8859, 0.0584, 0.7406], ["O", 0.989, 0.486, 0.6452], ["Mg", 0.6825, 0.1741, 0.9394], ["O", 0.182, 0.2978, 0.746], ["O", 0.4011, 0.132, 0.751], ["O", 0.8581, 0.5437, 0.7732], ["O", 0.4607, 0.7192, 0.8044], ["O", 0.1022, 0.5893, 0.7014], ["Mg", 0.8337, 0.2042, 0.7247], ["Mg", 0.5024, 0.823, 0.6644], ["Mg", 0.1979, 0.9905, 0.6721], ["Mg", 0.6954, 0.8769, 0.8858], ["O", 0.9268, 0.3256, 0.7603], ["O", 0.1236, 0.0308, 0.7089], ["O", 0.0108, 0.5029, 0.9639], ["Mg", 0.8154, 0.6691, 0.8478], ["Al", 0.9938, 0.3464, 0.936], ["O", 0.1338, 0.0551, 0.8981], ["Mg", 0.2043, 0.9566, 0.7377], ["O", 0.4246, 0.4268, 0.7021], ["O", 0.0065, 0.3004, 0.6986]]}, "definitions": "The barrier for holes is the channel's valence edge less the insulator's, and that for electrons is the insulator's conduction edge less the channel's. By our own rule, the glass's valence edge passes over one filled level for every 20 anions, which in oxides usually puts it 0.2 to 0.7 eV under the highest, and with nitrogen can put it further. Its conduction edge passes over up to as many empty levels that are spread over fewer than ten atoms.", "run_times": ["r²SCAN and HSE06 on the channel's crystal (8 atoms): 8 s on 16 vCPUs (Intel Xeon).", "melt, quench and vibrations of the glass with PET-MAD, 6 runs (129 atoms): 3,215 to 3,412 s each on 4 vCPUs (AMD EPYC).", "r²SCAN relaxation of the glass in the DFT code, 6 runs (129 atoms): 93 to 545 s each on 16 vCPUs (AMD EPYC, Intel Xeon).", "levels of the glass in the DFT code, once with HSE06 and twice with dielectric-dependent PBE0, 6 runs (129 atoms): 276 to 616 s each on 16 vCPUs (AMD EPYC, Intel Xeon).", "melt and quench of the insulator on the channel with PET-MAD, 10 runs (296 atoms): 680 to 1,750 s each on 16 vCPUs (AMD EPYC, Intel Xeon).", "r²SCAN relaxation of the stack in the DFT code, 10 runs (392 atoms): 143 to 506 s each on 16 vCPUs (AMD EPYC, Intel Xeon)."]}